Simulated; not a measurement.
{"formula": "LaPd2O4", "space_group": "I4_1/a", "property": "surface energy and work function", "of": {"face": "(0 0 1)", "termination": "half a plane of La, with 2 O at 0.50 Å beneath it as cut"}, "method": {"name": "r²SCAN on a slab", "program": "dft", "known_error": "In our r²SCAN tests on four faces of Fe and Ni, work functions were 0.25 to 1.0 eV too low, and Fe's mean surface energy matched measurement; other magnets' are untested."}, "notes": ["The slab was started in the crystal's magnetic order, and no other was tried at the face.", "The surface stress is rough: in our test on one face of a metal, it went from 0.8 to 1.9 N/m with the mesh and the thickness.", "The cut leaves half of one plane on each side, and a face that ends in a whole plane can have very different values.", "The cut breaks 11.4 La–O (2.47 to 2.57 Å) and 11.4 Pd–O (2.01 Å) bonds per nm², for the two new faces together.", "The slab is bare and stoichiometric. A learned potential (PET-OMat) chose its cut and starting positions, from which r²SCAN relaxed it. A reconstruction may have been missed, and no other thickness was tried.", "The remaining notes are on the crystal's structure and ground state.", "Without a U, r²SCAN can turn an insulating oxide or halide with moments into a metal.", "r²SCAN can give a metal moments that are too large, or that the real one lacks, and can choose the wrong order."], "caution": "The crystal's structure or ground state is in some doubt; see the notes after the results.", "values": {"surface_energy_J_per_m2": 1.84, "work_function_eV": 4.59, "tensile_surface_stress_averaged_over_directions_N_per_m": -0.4, "outer_atoms_move_out_from_slab_middle_A": {"La": -0.26}}, "structure": {"origin_choice": 2, "cell": {"a": 5.935, "c": 10.306}, "sites": [["La", "4a", 0, 0.25, 0.125], ["Pd", "8d", 0, 0, 0.5], ["O", "16f", 0.1495, 0.0434, 0.3265]], "relaxed_in": "r²SCAN", "starting_structure": "a calculated one from the Materials Project", "slab": {"atoms": 56, "thickness_A": 10.3, "surface_cell": {"a": 8.39, "b": 8.39, "gamma": 90.0}}}, "ground_state": {"method": "r²SCAN", "program": "dft", "energy_above_hull_meV_per_atom": 0, "magnetic_order": "ferromagnetic", "kind_of_order_is_decided_in_this_method": false}, "notes_on_the_results": {"notes": ["Relaxing forms new Pd–O bonds of 1.99 Å in place of severed ones.", "Another cut of this face gives 2.01 J/m², as the mean of its two sides.", "Another cut of this face gives 1.85 J/m², as the mean of its two sides.", "The remaining notes are on the crystal's structure and ground state.", "The magnetic order is undecided, since the lowest states are too close to rank with confidence."]}, "run_times": {"this_property": ["The learned potential PET-OMat, first guess at the structure, which DFT may not use (14 atoms): 10 s on 4 vCPUs (Intel Xeon).", "The learned potential PET-OMat, screening and relaxations of candidate slabs, 3 runs (at most 96 atoms): from 1.9 min (1 face) to 3.0 min (12 faces) on 16 vCPUs, summing to 6.9 min.", "r²SCAN relaxation in a fixed cell, 5 runs (spin-polarised, cell with vacuum): from 1.8 min (56 atoms, 25 k-points, 6 steps) to 7.9 min (56 atoms, 24 k-points, 7 steps) on 16 vCPUs, summing to 20 min.", "r²SCAN single point, 13 runs (spin-polarised): from 2.2 min (56 atoms, 49 k-points, cell with vacuum) to 9.2 min (56 atoms, 54 k-points, cell with vacuum) on 16 vCPUs (AMD EPYC), summing to 48 min.", "Together these used 20 vCPU-hours.", "These runs were for 5 cuts of its faces together."]}}